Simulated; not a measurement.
{"formula": "GaAsO4", "space_group": "I4_1md", "property": "Bader charges", "method": {"name": "r²SCAN, with Bader's analysis of the density", "program": "our DFT code", "known_error": "In our tests on over 100 crystals, our DFT code's and VASP's mean charges of an element differed by 0.01 e in the median, and by about 0.3 e at most, in perchlorates, where our DFT code's match a calculation with all the electrons."}, "notes": ["Sites are numbered by element in the order of the structure's list, and are given only where an element's atoms differ by 0.05 e or more.", "A Bader charge is not an oxidation state: in a salt it's usually smaller, and in an alloy it also counts how the atoms share the space.", "Our own script averages the atoms' charges, and gives any maximum of the density on a bond between two like atoms of a non-metal or metalloid to those atoms.", "The remaining notes are on the crystal's structure and ground state.", "The gap in r²SCAN is typically 20 to 30% too narrow, by our tests."], "caution": "The crystal's structure or ground state is in some doubt; see the notes after the results.", "values": {"mean_charges_e": {"Ga": 2.08, "As": 2.87, "O": -1.24}, "charges_of_unlike_sites_e": {"O1": -1.21, "O2": -1.27}, "mean_basin_volumes_Å3": {"Ga": 6.7, "As": 6.1, "O": 11.1}}, "structure": {"cell": {"a": 6.282, "c": 5.801}, "sites": [["Ga", "4a", 0, 0, 0], ["As", "4a", 0, 0, 0.4821], ["O", "8b", 0, 0.1904, 0.7291], ["O", "8b", 0, 0.1931, 0.2603]], "relaxed_in": "r²SCAN", "starting_structure": "a calculated one from the Open Quantum Materials Database"}, "ground_state": {"method": "r²SCAN", "program": "our DFT code", "energy_above_hull_meV_per_atom": 54, "magnetic_order": "none"}, "notes_on_the_results": {"notes": ["The remaining notes are on the crystal's structure and ground state.", "The crystal lies 54 meV per atom above another structure of this formula, a measured one (COD 1518033) in space group P3_121."]}, "run_times": {"this_property": ["Our DFT code, r²SCAN single point with Bader charges (12 atoms, 7×7×7 k-mesh): 20 s on 4 vCPUs (Intel Xeon)."]}}